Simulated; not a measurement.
{"formula": "Nb4VGe3", "space_group": "I4/mcm", "property": "magnetic moments under pressure", "method": {"name": "r²SCAN, from cells of slightly less and more volume with the shape and atoms relaxed, at 0 K", "program": "dft", "known_error": "In our tests of r²SCAN on three strongly magnetic metals, the net moment's fall with pressure was within 12% of the measured one in two of them, but three times too small in YFe₂, and in 29 crystals whose d ln m/d ln V was 1 or more, another meta-GGA found no magnetic order in half, and typically differed by a factor of two in the rest."}, "caution": "The crystal's structure or ground state is in some doubt; see the notes after the results.", "structure": {"cell": {"a": 10.116, "c": 5.017}, "sites": [["Nb", "16k", 0.079, 0.2224, 0], ["V", "4b", 0, 0.5, 0.25], ["Ge", "4a", 0, 0, 0.25], ["Ge", "8h", 0.1582, 0.6582, 0]], "relaxed_in": "r²SCAN", "starting_structure": "a calculated one, made by putting other elements into a structure from the Materials Project or the Crystallography Open Database and relaxing it with the learned potential PET-OMat"}, "values": {"log_moment_slope_with_log_volume": 6.94, "hydrostatic_bulk_modulus_GPa": 183}, "ground_state": {"method": "r²SCAN", "program": "dft", "energy_above_hull_meV_per_atom": 0, "magnetic_order": "antiferromagnetic"}, "notes_on_the_results": {"notes": ["With 2% less and more volume (steps of 0.02 in ln V), and the shape and atoms relaxed, in the same magnetic order, the pressure changes by +3.83 and −3.50 GPa, which is a bulk modulus of 183 GPa. Each 1% of volume changes a by 0.32% and c by 0.37%.", "The integral of the spin density's size, which is 0.18 μB per atom, changes by −14.71% when squeezed and by +13.04% when stretched, so d ln m/d ln V is 6.94.", "The remaining notes are on the crystal's structure and ground state.", "Only some starts reach its moments, and DFT often gives such a metal moments that the real one lacks, so this one's may not be real."]}, "run_times": {"this_property": ["r²SCAN relaxation in a fixed cell, 5 runs (16 atoms, 360 k-points, spin-polarised): from 57 s to 1.9 min (both of those: 1 step) on 16 vCPUs (Intel Xeon), summing to 6.8 min."]}}